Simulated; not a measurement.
{"material": "amorphous Si₆₄Al₃₁Ca₅ oxide", "family": "silicate glasses and oxynitrides", "design": {"base": "Si", "second": "Ca", "second_percent": 5, "third": "Al", "third_percent": 31, "fourth": null, "fourth_percent": 0, "nitrogen": 0}, "nominal_atomic_percent": {"Al": 11.09, "Ca": 1.79, "O": 64.22, "Si": 22.9}, "method": "One cell of this glass, which learned potentials quenched from the melt and DFT then relaxed. One cell's values scatter about the glass's. Springs kept the hot anions from pairing. So fast a quench leaves more disorder than a real glass has, and the composition may really crystallise or unmix. VASP then calculated the cells in r²SCAN+rVV10 at one k-point, without spin. A cell counts as relaxed if no force is over 0.15 eV/Å. A learned potential proposes how the ions follow a strain or a field, and directions in which it slides are pinned. That can leave one cell's modulus a fifth too high. The moduli are Voigt's averages, an upper bound. Neighbours are counted within 1.32 times the cation's usual distance to its three nearest anions, and their means are over the cations. The mean bond length averages each kind of bond's median. The formation energy is from the elements' crystals and molecules, whose runs had their own cutoff and k-meshes, with no correction. The electrons' responses are plain r²SCAN's. The spectrum is of independent electrons on a finer mesh, with the empty bands raised by HSE06's shift. Tauc's line is fitted where α is 30,000 to 200,000 per cm, and no gap is given where it ends well below the cells' lowest transitions. The index is at 633 nm, from ε∞ in a finite field, with that spectrum's dispersion.", "check_against_measurements": {"summary": "Against measurements on dense films and bulk glasses of oxides and oxynitrides, this method's mean error, and its root-mean-square error in a change, were: density 1% low and 5% (45 cases); Young's modulus 18% low and 21% (29 cases); index 1% high and 3% (34 cases); dielectric constant κ 3% low and 37% (76 cases); Tauc gap 13% low and 23% (31 cases, and 1 with no value). Over amorphous materials of all sorts, they were 1% high and 2% for 50 bond lengths, and 1% high and 13% for 53 coordination numbers. No formation energy or thermal conductivity was compared.", "properties": {"density": {"bar": "met", "least_change_taken_as_resolved": "12%"}, "Young's modulus": {"bar": "missed, with an error in a change of 21% (23% among films), against a bar of 11% and 64% for predicting no change", "least_change_taken_as_resolved": "26%"}, "refractive index": {"bar": "missed, with an error in a change of 4.1% among films, against a bar of 3.5% and 19% for predicting no change", "least_change_taken_as_resolved": "7%"}, "dielectric constant κ": {"bar": "missed, with an error in a change of 37% (45% among films), against a bar of 15% and 90% for predicting no change", "least_change_taken_as_resolved": "57%"}, "Tauc gap": {"bar": "missed, with an error in a change of 23%, against a bar of 9% and 39% for predicting no change", "least_change_taken_as_resolved": "26%"}, "mean bond length": {"bar": "missed, with an error in a change of 2.7% among films, against a bar of 2% and 22% for predicting no change", "least_change_taken_as_resolved": "4%"}, "mean coordination number": {"bar": "missed, with an error in a change of 13% (15% among films), against a bar of 10% and 69% for predicting no change", "least_change_taken_as_resolved": "17%"}}}, "atoms_in_the_cell": {"Al": 10, "Ca": 2, "O": 63, "Si": 23}, "density_g_per_cm3": 2.274, "youngs_modulus_gpa": 63.702, "mean_coordination": 4.086, "mean_bond_length_angstrom": 1.724, "formation_energy_ev_per_atom": -3.026, "static_dielectric_constant": 4.68, "refractive_index": 1.485, "tauc_gap_ev": 6.72, "bulk_modulus_gpa": 39.832, "shear_modulus_gpa": 25.823, "electronic_dielectric_constant": 2.181, "hse06_gap_between_levels_at_gamma_ev": 6.046, "failures": [], "structure_from_the_learned_potential": {"cubic_cell_side_angstrom": 11.374, "positions_angstrom": {"Al": [[4.506, 10.515, 6.855], [10.263, 10.237, 7.476], [10.556, 4.869, 6.678], [1.535, 3.417, 0.176], [4.644, 4.588, 4.768], [2.702, 0.328, 3.106], [6.575, 2.387, 8.532], [4.898, 5.32, 2.092], [9.818, 2.784, 0.391], [8.513, 7.278, 10.605]], "Ca": [[7.491, 9.91, 8.998], [11.03, 0.328, 2.654]], "O": [[7.168, 1.024, 9.482], [8.313, 9.389, 2.377], [9.379, 4.453, 9.787], [1.641, 3.726, 4.431], [4.452, 6.512, 0.982], [5.713, 4.132, 1.201], [8.01, 8.833, 11.213], [8.538, 10.384, 6.907], [5.744, 8.579, 2.7], [7.722, 4.773, 5.435], [2.909, 10.418, 6.117], [3.258, 1.95, 3.221], [10.064, 6.622, 11.116], [10.207, 1.36, 10.928], [7.194, 2.392, 6.751], [10.048, 10.397, 0.646], [10.493, 8.528, 7.466], [2.257, 7.069, 10.923], [9.826, 2.423, 2.149], [10.702, 5.007, 4.922], [5.003, 2.283, 7.818], [4.281, 8.544, 10.493], [3.573, 8.045, 4.071], [1.613, 3.547, 1.869], [7.237, 2.285, 2.45], [4.103, 10.433, 8.551], [3.709, 4.545, 3.2], [2.55, 4.494, 10.712], [1.523, 6.432, 4.203], [5.768, 10.572, 10.545], [1.645, 0.198, 1.638], [3.966, 10.542, 3.183], [7.723, 11.347, 0.562], [5.872, 5.46, 3.711], [7.228, 9.549, 4.634], [8.111, 7.864, 6.406], [3.781, 5.255, 6.08], [5.83, 1.73, 0.267], [0.196, 10.896, 6.54], [6.064, 9.522, 7.01], [0.747, 10.882, 10.596], [11.116, 4.012, 0.078], [9.747, 6.044, 7.544], [8.349, 4.583, 2.954], [3.269, 8.676, 1.536], [6.833, 3.891, 9.275], [1.32, 0.133, 4.232], [5.263, 0.471, 5.966], [0.512, 5.592, 9.505], [9.872, 10.69, 9.215], [1.139, 9.027, 4.8], [8.73, 2.469, 4.585], [1.803, 1.845, 10.967], [8.412, 7.797, 8.941], [2.883, 5.95, 8.53], [7.808, 7.097, 3.665], [2.47, 7.456, 6.42], [9.605, 3.428, 6.89], [7.439, 5.938, 10.893], [1.156, 5.168, 6.564], [8.027, 3.341, 0.208], [3.3, 10.99, 11.038], [5.237, 3.042, 5.142]], "Si": [[2.541, 3.353, 3.12], [7.827, 4.526, 10.307], [8.486, 9.939, 0.874], [5.477, 1.993, 6.306], [10.626, 5.289, 10.457], [1.908, 0.324, 0.019], [2.093, 5.793, 9.933], [7.465, 9.356, 6.209], [0.912, 5.092, 4.853], [4.151, 8.999, 2.872], [1.411, 10.498, 5.552], [8.336, 3.295, 5.943], [4.248, 10.115, 10.081], [2.172, 7.799, 4.858], [10.545, 11.196, 10.59], [2.642, 5.945, 6.957], [3.576, 7.666, 0.301], [7.236, 8.608, 3.339], [6.609, 2.871, 1.093], [7.514, 5.535, 3.989], [6.591, 0.522, 10.912], [8.585, 2.965, 3.065], [9.245, 7.54, 7.56]]}}, "structure_relaxed_by_dft": {"cubic_cell_side_angstrom": 11.353, "positions_angstrom": {"Al": [[4.507, 10.489, 6.836], [10.242, 10.219, 7.474], [10.557, 4.851, 6.681], [1.533, 3.412, 0.162], [4.643, 4.581, 4.756], [2.691, 0.334, 3.093], [6.534, 2.393, 8.518], [4.894, 5.319, 2.093], [9.803, 2.776, 0.395], [8.494, 7.269, 10.591]], "Ca": [[7.47, 9.895, 8.982], [11.0, 0.297, 2.654]], "O": [[7.132, 1.027, 9.46], [8.304, 9.384, 2.367], [9.349, 4.451, 9.78], [1.634, 3.724, 4.417], [4.443, 6.501, 0.976], [5.712, 4.131, 1.212], [7.992, 8.828, 11.186], [8.52, 10.355, 6.898], [5.735, 8.566, 2.68], [7.719, 4.768, 5.432], [2.908, 10.4, 6.103], [3.25, 1.952, 3.207], [10.043, 6.619, 11.103], [10.202, 1.359, 10.908], [7.175, 2.398, 6.749], [10.04, 10.376, 0.64], [10.475, 8.514, 7.455], [2.237, 7.061, 10.908], [9.808, 2.4, 2.148], [10.666, 4.994, 4.919], [4.97, 2.276, 7.789], [4.27, 8.518, 10.463], [3.567, 8.037, 4.058], [1.608, 3.557, 1.854], [7.22, 2.266, 2.466], [4.117, 10.424, 8.533], [3.704, 4.544, 3.194], [2.556, 4.486, 10.681], [1.506, 6.433, 4.189], [5.761, 10.54, 10.548], [1.631, 0.191, 1.632], [3.96, 10.535, 3.173], [7.719, 11.343, 0.556], [5.87, 5.454, 3.706], [7.22, 9.531, 4.62], [8.104, 7.836, 6.386], [3.776, 5.244, 6.064], [5.801, 1.723, 0.283], [0.196, 10.882, 6.538], [6.046, 9.48, 6.994], [0.754, 10.851, 10.556], [11.098, 4.001, 0.076], [9.74, 6.024, 7.543], [8.344, 4.568, 2.947], [3.256, 8.667, 1.527], [6.804, 3.882, 9.277], [1.313, 0.142, 4.222], [5.279, 0.453, 5.949], [0.508, 5.579, 9.484], [9.84, 10.665, 9.201], [1.127, 9.022, 4.784], [8.72, 2.461, 4.593], [1.81, 1.84, 10.939], [8.389, 7.779, 8.927], [2.879, 5.955, 8.513], [7.808, 7.088, 3.64], [2.462, 7.45, 6.403], [9.603, 3.414, 6.898], [7.422, 5.933, 10.903], [1.15, 5.162, 6.548], [8.01, 3.32, 0.217], [3.303, 10.965, 11.023], [5.232, 3.031, 5.115]], "Si": [[2.535, 3.358, 3.107], [7.799, 4.518, 10.308], [8.475, 9.931, 0.866], [5.47, 1.982, 6.281], [10.603, 5.282, 10.444], [1.906, 0.317, 0.013], [2.087, 5.787, 9.912], [7.45, 9.325, 6.195], [0.898, 5.088, 4.833], [4.144, 8.991, 2.859], [1.407, 10.49, 5.544], [8.331, 3.292, 5.951], [4.248, 10.09, 10.063], [2.165, 7.794, 4.842], [10.533, 11.175, 10.565], [2.638, 5.937, 6.942], [3.564, 7.651, 0.297], [7.227, 8.595, 3.322], [6.593, 2.859, 1.109], [7.514, 5.527, 3.983], [6.569, 0.526, 10.897], [8.574, 2.948, 3.07], [9.23, 7.517, 7.551]]}}, "run_times": ["melt and quench on the learned potential PET-MAD-S 1.6 (with VASP's single points, to correct its pressure), 6 runs (98 to 103 atoms): 6,638 to 7,495 s each on 4 vCPUs (AMD EPYC).", "r²SCAN+rVV10 relaxation in VASP, 6 runs (98 to 103 atoms): 307 to 1,098 s each on 16 vCPUs (AMD EPYC, Intel Xeon).", "r²SCAN response to a field in VASP, 4 runs (98 to 103 atoms): 1,073 to 1,875 s each on 16 vCPUs (AMD EPYC).", "r²SCAN+rVV10 force constants in VASP, 4 runs (98 to 103 atoms): 464 to 950 s each on 16 vCPUs (AMD EPYC).", "r²SCAN+rVV10 elastic constants in VASP, 6 runs (98 to 103 atoms): 675 to 4,023 s each on 16 vCPUs (AMD EPYC, Intel Xeon).", "HSE06 levels in VASP, 4 runs (98 to 103 atoms): 157 to 263 s each on 16 vCPUs (AMD EPYC).", "r²SCAN optical spectrum in VASP, 4 runs (98 to 103 atoms): 373 to 723 s each on 16 vCPUs (AMD EPYC, Intel Xeon).", "r²SCAN response to a field in VASP (again, by damped steps, as the Born charges had missed their sum rule) (98 atoms): 2,482 s on 16 vCPUs (AMD EPYC)."]}